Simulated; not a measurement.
{"formula": "Cs2KZn2F7", "space_group": "I4/mmm", "property": "refractive index and optical absorption", "method": {"name": "r²SCAN by independent particles, moved to HSE06's gap, without excitons, local fields, phonons or spin–orbit coupling", "program": "dft", "known_error": "In our tests on 54 crystals with direct gaps over 1.2 eV, it missed the refractive index measured below the gap by 3% on average, while Abbe numbers were about a quarter too high, and absorption near the edge was often only half the measured."}, "notes": ["The onsets rest on HSE06's gap, which is too narrow in such halides, and leave out excitons, which lower a real edge and so take back part of that error. In our tests on five, that gap lay from 1.5 eV under the measured edge of absorption to 0.3 above it.", "Coordinates of k are in the reciprocal axes of the conventional cell.", "The remaining notes are on the crystal's structure and ground state.", "The gap of a halide in r²SCAN is typically 25 to 35% too narrow, by our tests."], "structure": {"cell": {"a": 4.167, "c": 22.664}, "sites": [["Cs", "4e", 0, 0, 0.1835], ["K", "2a", 0, 0, 0], ["Zn", "4e", 0, 0, 0.4122], ["F", "2b", 0, 0, 0.5], ["F", "4e", 0, 0, 0.3241], ["F", "8g", 0, 0.5, 0.0861]], "relaxed_in": "r²SCAN", "starting_structure": "a calculated one from the Alexandria database"}, "values": {"refractive_index_at_long_wavelengths": 1.53, "electronic_permittivity": 2.34, "refractive_index_at_589_nm": 1.54, "birefringence_at_long_wavelengths": 0.001, "birefringence_at_589_nm": 0.001, "abbe_number": 84, "onset_of_direct_absorption_at_1_per_μm_eV": 7.84, "onset_above_band_gap_eV": 1.18, "onset_of_direct_absorption_at_10_per_μm_eV": 8.19, "direct_absorption_at_589_nm_per_μm": 0, "efficiency_of_an_ideal_solar_cell_0.5_μm_thick_by_direct_absorption_percent": 0.0}, "ground_state": {"method": "r²SCAN", "program": "dft", "energy_above_hull_meV_per_atom": 8, "magnetic_order": "none"}, "notes_on_the_results": {"notes": ["Every transition is moved up by 1.40 eV, which makes the least direct gap 7.75 eV, as in HSE06. The band gap in HSE06 is 6.66 eV, and without phonons nothing is absorbed between the two.", "The transition across r²SCAN's least direct gap, at a point near k = (0.04, 0, 0), is weak: its Kane energy 2|p|²/m is 0.02 eV, as a mean over polarisations (0.00 across c and 0.07 along c). The first transition at that point whose mean Kane energy is 1 eV or more lies 0.08 eV higher.", "Some polarisation reaches 1 per μm at 7.82 eV, and at 7.93 eV all of them do, a spread of 0.10 eV. By axis, it is first reached at 7.82 eV across c and 7.93 eV along c.", "Up to 15 eV, the mean ε₂, smoothed by 0.1 eV, has peaks of 1.7 at 10.4 eV, 2.0 at 12.3 eV and 3.9 at 14.5 eV."]}, "run_times": {"this_property": ["HSE06 single point with band energies (12 atoms, 25 k-points, bands at 6 k-points): 9 s on 16 vCPUs (Intel Xeon).", "r²SCAN single point with independent-particle optics (12 atoms, 100 k-points, 50-point k-mesh for the optics, 94 bands, k·p interpolation between the k-points): 39 s on 4 vCPUs (Intel Xeon).", "r²SCAN single point with independent-particle optics (12 atoms, 100 k-points, 1 k-point for the optics, 28 empty bands): 9 s on 4 vCPUs (AMD EPYC).", "Together these used 5.6 vCPU-minutes."]}}